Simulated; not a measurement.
{"formula": "In2Te2Se", "space_group": "I4_1md", "property": "electronic permittivity and Born charges", "method": {"name": "HSE06 perturbation theory, with the ions held, on the structure from r²SCAN+rVV10", "program": "dft", "known_error": "In our tests of HSE06 on 19 crystals without moments, the electronic permittivity was typically 2% from the measured one, and at worst 35% too low."}, "notes": ["The indices and the reflectance, at normal incidence, hold well below the gap and above the vibrations, and the polarisability is by Clausius and Mossotti's relation. A single permittivity is a mean over directions, and the single index and the reflectance follow from the mean electronic permittivity. The principal indices are listed lowest first, and the birefringence is their spread.", "Tensors have x along a and y in the plane of a and b, and a Born tensor is that of the atom at its site's listed position, with a row for each direction of the field.", "The structure's stability wasn't tested in HSE06.", "The values leave out spin–orbit coupling.", "The remaining notes are on the crystal's structure and ground state.", "The gap in r²SCAN+rVV10 is typically 20 to 30% too narrow, by our tests.", "With spin–orbit coupling a gap in r²SCAN+rVV10 is usually too narrow, so it needn't be nearer the real one than the gap without."], "caution": "Some of these results are doubtful; see the notes after them.", "structure": {"cell": {"a": 7.917, "c": 12.769}, "sites": [["In", "8b", 0, 0.2413, 0], ["Te", "8b", 0, 0.2371, 0.2191], ["Se", "4a", 0, 0, 0.6315]], "relaxed_in": "r²SCAN+rVV10", "starting_structure": "a calculated one from the Alexandria database"}, "values": {"electronic_permittivity": 5.81, "refractive_index": 2.41, "principal_refractive_indices": [2.359, 2.436, 2.436], "birefringence": 0.077, "reflectance_below_the_gap": 0.171, "electronic_polarisability_Å3_per_formula_unit": 29.4, "electronic_permittivity_tensor": [[5.93, 0, 0], [0, 5.93, 0], [0, 0, 5.56]], "born_charges_e": [{"site": "In", "mean": 2.52, "tensor": [[1.72, 0, 0], [0, 3.42, 0.29], [0, 0.85, 2.41]]}, {"site": "Te", "mean": -1.69, "tensor": [[-1.8, 0, 0], [0, -1.47, -0.78], [0, -0.58, -1.79]]}, {"site": "Se", "mean": -1.65, "tensor": [[-3.04, 0, 0], [0, -0.68, 0], [0, 0, -1.25]]}]}, "ground_state": {"method": "r²SCAN+rVV10", "program": "dft", "energy_above_hull_meV_per_atom": 83, "magnetic_order": "none"}, "notes_on_the_results": {"notes": ["The DFT code puts the error of ε∞ from its k-points at 0.087, or 1.5% of its mean, which is within the 5% that we allow.", "Where the gap without exact exchange is narrow or closed, as it is here, HSE06's electronic permittivity can be far off.", "The remaining notes are on the crystal's structure and ground state.", "In a separate calculation of its elastic constants at 0 K, a strain lowered the structure's energy, so it came out mechanically unstable. These values are for it undistorted."]}, "run_times": {"this_property": ["HSE06 single point (10 atoms, 3×3×3 k-mesh): 27 s on 16 vCPUs (AMD EPYC).", "HSE06 DFPT permittivity and Born charges with their ground state (10 atoms, 3×3×3 k-mesh, 6×6×6 k-mesh for the field's response in a reduced basis, 2×2×2 k-mesh for the exact exchange in that response): 21 min on 32 vCPUs (Intel Xeon).", "Together these used 11 vCPU-hours."]}}